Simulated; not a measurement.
{"formula": "ZnAs2O4", "space_group": "P2_1/c", "property": "Seebeck coefficient against doping and temperature", "of": {"carriers": "holes"}, "method": {"name": "Boltzmann equation at a constant relaxation time, on HSE06's bands with spin–orbit coupling, as our own script fitted them to its levels and r²SCAN's", "program": "The DFT code and BoltzTraP2 26.3.1", "known_error": "In our only tests with gaps over 1 eV in r²SCAN, on three oxides and TiCoSb, whose gaps reach 2.2 eV, it fell short of all 14 measured coefficients, typically by a third. Our checks add no k-points between the lines that a note describes, so a value can occasionally be off by several times what they show, above all where many bands cross near an edge, as in a supercell."}, "notes": ["Each mass is that of one parabolic band with as many holes and the same conductivity or Seebeck coefficient.", "The values without an axis are for grains of all orientations side by side. In so low a symmetry the axes are the conductivity's principal ones, which are found anew at each doping and temperature.", "While one sign of carrier conducts, the coefficient depends on how the relaxation time changes with energy, and not on its length. The second set of values has scattering in proportion to the density of states, which in doped crystals missed measurements by more, nearly always falling short, and sometimes had the wrong sign.", "Doping only moves the Fermi level in the static crystal's bands, which is crude at 10²¹ per cm³. Phonon drag and polarons are left out, and whether the crystal can be so doped or so heated isn't calculated.", "The remaining notes are on the crystal's structure and ground state.", "The gap in r²SCAN+rVV10 is typically 20 to 30% too narrow, by our tests."], "caution": "Some of these results are doubtful; see the notes after them.", "values": {"net_doping_per_cm3": [1e+18, 1e+19, 1e+20, 1e+21], "seebeck_coefficient_microvolt_per_K": {"300 K": [707, 509, 311, 122], "600 K": [778, 579, 381, 188], "900 K": [820, 622, 424, 229]}, "seebeck_coefficient_with_scattering_by_density_of_states_microvolt_per_K": {"300 K": [689, 491, 294, 101], "600 K": [752, 554, 356, 161], "900 K": [796, 598, 400, 206]}, "seebeck_coefficient_by_axis_microvolt_per_K": {"best conducting": {"300 K": [711, 513, 315, 125], "600 K": [779, 580, 382, 187], "900 K": [816, 618, 420, 223]}, "second": {"300 K": [708, 509, 313, 127], "600 K": [790, 591, 393, 203], "900 K": [842, 644, 446, 252]}, "third": {"300 K": [696, 498, 299, 108], "600 K": [760, 562, 364, 169], "900 K": [801, 603, 404, 210]}}, "conductivity_over_relaxation_time_1e18_per_ohm_m_s": {"300 K": [0.0088, 0.088, 0.87, 8.2], "600 K": [0.0077, 0.077, 0.76, 7.3], "900 K": [0.0069, 0.069, 0.69, 6.6]}, "conductivity_over_relaxation_time_by_axis_1e18_per_ohm_m_s": {"best conducting": {"300 K": [0.014, 0.14, 1.4, 13], "600 K": [0.012, 0.12, 1.2, 12], "900 K": [0.011, 0.11, 1.1, 11]}, "second": {"300 K": [0.0064, 0.064, 0.63, 5.9], "600 K": [0.0058, 0.058, 0.58, 5.6], "900 K": [0.0056, 0.056, 0.56, 5.6]}, "third": {"300 K": [0.0062, 0.062, 0.61, 5.3], "600 K": [0.0048, 0.048, 0.48, 4.3], "900 K": [0.004, 0.04, 0.39, 3.7]}}, "fermi_level_below_the_valence_band_top_eV": {"300 K": [-0.16, -0.1, -0.04, 0.05], "600 K": [-0.36, -0.24, -0.12, 0.02], "900 K": [-0.58, -0.4, -0.22, -0.03]}, "conductivity_mass_in_electron_masses": {"300 K": [3.2, 3.2, 3.2, 3.5], "600 K": [3.7, 3.7, 3.7, 3.9], "900 K": [4.1, 4.1, 4.1, 4.3]}, "seebeck_mass_in_electron_masses": {"300 K": [5.2, 5.2, 5.2, 4.6], "600 K": [4.5, 4.5, 4.5, 4.3], "900 K": [4.2, 4.2, 4.2, 4.1]}, "highest_power_factor_over_relaxation_time_1e10_W_per_m_K2_s": {"300 K": 13, "600 K": 26, "900 K": 35}, "doping_at_that_power_factor_per_cm3": {"300 K": 6e+20, "600 K": 1e+21, "900 K": 1e+21}, "seebeck_coefficient_at_that_power_factor_microvolt_per_K": {"300 K": 167, "600 K": 188, "900 K": 229}, "gap_of_these_bands_eV": 4.83}, "structure": {"cell": {"a": 4.531, "b": 4.989, "c": 17.469, "beta": 91.07}, "sites": [["Zn", "4e", 0.2452, 0.0122, 0.2487], ["As", "4e", 0.0094, 0.7267, 0.0906], ["As", "4e", 0.4926, 0.7175, 0.9068], ["O", "4e", 0.0093, 0.2346, 0.8091], ["O", "4e", 0.1097, 0.6204, 0.9117], ["O", "4e", 0.3915, 0.6295, 0.0836], ["O", "4e", 0.496, 0.2372, 0.6936]], "relaxed_in": "r²SCAN+rVV10", "starting_structure": "a measured one from the Crystallography Open Database"}, "ground_state": {"method": "r²SCAN+rVV10", "program": "dft", "energy_above_hull_meV_per_atom": 0, "magnetic_order": "none"}, "notes_on_the_results": {"notes": ["The bands are r²SCAN's, corrected by a fit to HSE06's own levels at 36 k-points. Near the edges the fit misses a point that is left out of it by about 6 meV, on average.", "The bands have a gap of 4.83 eV, against a gap of 3.98 eV in r²SCAN with spin–orbit coupling.", "The sums count the calculated bands' states within 1.2 eV of the band edges, with BoltzTraP2's limit on the Fermi function's argument (fd._FD_XMAX) set to 60. For the second set, our script finds the mean squared velocity at each energy in bins of 0.005 meV, on up to eight randomly shifted k-meshes.", "BoltzTraP2 interpolated the bands from 2,715 k-points that symmetry leaves distinct, and misses further points near the edges by about 1 meV. The crystal's lattice planes lie up to 17.5 Å apart, so each k-point near a band edge was put on a line of 16 across the zone, at right angles to those planes. As a check, the sums were repeated with lines of half as many, and with a Fourier series that is smoother from one line to the next, each time with other random shifts. That changes the given tables of Seebeck coefficients and conductivities by 4% or less, with a coefficient's size taken as at least 86 μV/K and at most 500.", "The highest power factor is sought among the dopings of 10¹⁷ to 10²¹ per cm³ that give the coefficient the carriers' own sign, and leave the Fermi level within 0.5 eV of the gap. At 600 and 900 K it is still rising at one of those limits.", "The remaining notes are on the crystal's structure and ground state.", "An estimate puts this formula's other structure higher. It rests on a stored DFT result in the DFT code's r²SCAN+D4, shifted by a fit to the scale of the DFT code's r²SCAN+rVV10. Only the shift depends on a structure that a learned potential relaxed."]}, "run_times": {"this_property": ["r²SCAN single point, 2 runs (28 atoms): 12 s (24 k-points) and 58 s (96 k-points) on 4 vCPUs (Intel Xeon).", "r²SCAN single point with band energies, 3 runs (28 atoms, 24 k-points): from 66 s (bands at 51 k-points) to 98 s (bands at 32 k-points) on 4 vCPUs, summing to 4.0 min.", "r²SCAN+SOC single point with band energies, 12 runs (28 atoms, 24 k-points): from 23 s (bands at 6 k-points) to 69 s (bands at 57 k-points) on 16 vCPUs (AMD EPYC), summing to 10 min.", "Gaussian-process model of a hybrid's correction to the bands, 3 runs: 2 to 5 s each on 4 vCPUs (AMD EPYC), summing to 10 s.", "HSE06+SOC single point with band energies, 5 runs (28 atoms, 12 k-points, bands at 6 k-points, light settings): 92 s to 1.9 min each on 32 vCPUs (AMD EPYC), summing to 8.4 min.", "r²SCAN+SOC single point with band energies, 39 runs (28 atoms, 24 k-points): from 56 s (bands at 58 k-points) to 6.5 min (bands at 59 k-points) on 16 vCPUs (Intel Xeon), summing to 74 min.", "BoltzTraP2, band interpolation and Boltzmann transport (28 atoms, 18 bands, 2,715 irreducible k-points): 2.4 min on 16 vCPUs (AMD EPYC).", "BoltzTraP2, band interpolation and Boltzmann transport, 2 runs (28 atoms, 18 bands): 34 s (1,375 irreducible k-points) and 96 s (2,715 irreducible k-points) on 4 vCPUs.", "Together these used 28 vCPU-hours."]}}